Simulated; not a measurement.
{"material": "amorphous As₃₄Ag₂₁Se₂₃S₂₂", "nominal_atomic_percent": {"Ag": 21.0, "As": 34.0, "S": 22.0, "Se": 23.0}, "how_its_cells_were_made": "The learned potential PET-MAD-S 1.6 cooled 6 melts of about 100 atoms (starting temperature 1200 to 1400 K) at 13 to 15 K/ps, under 1 GPa and with its pressure corrected to DFT's, to 45% of their starting temperature, and then to 300 K in a few ps. VASP, in r²SCAN+rVV10 without spin, then relaxed each glass's atoms and volume at 0 K. The melts were cooled under a load, which was chosen to bring six trial glasses near their measured densities. So fast a quench leaves more disorder than a real glass has, and the composition may really crystallise or unmix.", "cell": "Number 3 of 6. One cell's values scatter about the glass's.", "atoms_in_the_cell": {"Ag": 21, "As": 33, "S": 22, "Se": 23}, "structure": {"method": "A learned potential's quench, last relaxed in r²SCAN+rVV10 by our DFT code.", "cubic_cell_side_angstrom": 13.284, "positions_angstrom": {"Ag": [[6.59, 11.85, 10.45], [0.71, 6.59, 2.5], [1.15, 1.13, 8.42], [9.1, 10.29, 10.14], [5.63, 5.59, 12.45], [10.65, 11.22, 6.96], [11.15, 6.09, 4.96], [12.56, 11.22, 0.7], [2.09, 12.5, 4.69], [1.1, 7.99, 7.7], [8.95, 11.95, 0.79], [2.89, 2.95, 3.02], [3.42, 7.3, 11.93], [12.7, 13.21, 3.9], [9.34, 8.98, 1.3], [4.42, 11.68, 12.54], [8.67, 5.63, 8.82], [1.84, 9.61, 13.22], [12.05, 2.49, 7.57], [4.03, 10.45, 5.05], [1.67, 3.61, 11.66]], "As": [[6.94, 2.12, 8.88], [5.6, 5.44, 6.22], [9.57, 1.17, 10.55], [7.24, 10.42, 7.25], [6.94, 8.96, 13.23], [5.49, 2.07, 13.02], [3.29, 7.0, 1.3], [9.21, 1.17, 5.12], [7.91, 7.47, 2.93], [12.17, 2.93, 2.78], [13.11, 3.98, 4.88], [10.25, 3.62, 10.54], [7.69, 10.7, 3.54], [4.93, 8.86, 1.61], [8.63, 3.1, 6.58], [9.48, 9.73, 5.0], [12.02, 0.48, 10.72], [9.74, 1.64, 2.76], [2.28, 4.62, 6.87], [4.61, 5.22, 2.49], [11.03, 7.97, 8.47], [6.01, 8.82, 3.83], [5.19, 0.1, 2.48], [12.94, 9.59, 5.21], [1.55, 10.65, 8.15], [3.94, 0.64, 8.19], [1.24, 11.39, 10.51], [4.02, 5.74, 9.5], [8.93, 3.29, 0.19], [0.89, 0.77, 0.23], [0.08, 7.8, 11.14], [3.8, 11.49, 7.52], [11.43, 7.73, 12.77]], "S": [[4.5, 6.57, 4.23], [1.19, 2.59, 6.24], [5.4, 10.38, 8.66], [4.01, 3.75, 12.82], [1.62, 4.92, 3.97], [4.16, 3.73, 6.0], [1.25, 6.13, 12.07], [0.81, 12.37, 6.93], [3.99, 0.5, 0.53], [8.84, 1.03, 12.64], [11.97, 0.47, 12.97], [6.94, 11.15, 12.83], [8.41, 11.92, 8.38], [10.95, 3.84, 12.65], [3.65, 10.58, 1.62], [10.33, 12.83, 2.64], [3.8, 0.88, 4.01], [13.23, 7.43, 5.5], [0.88, 12.66, 2.0], [2.14, 0.12, 10.51], [12.74, 6.61, 9.26], [2.7, 3.95, 9.1]], "Se": [[11.28, 0.41, 6.08], [10.45, 4.54, 7.11], [6.07, 1.13, 6.96], [3.62, 7.16, 7.67], [11.85, 10.12, 9.04], [5.94, 7.93, 11.35], [5.22, 0.91, 10.22], [7.01, 5.62, 1.76], [3.18, 10.0, 11.01], [11.16, 9.51, 3.31], [10.68, 10.05, 12.56], [1.66, 9.95, 3.93], [0.8, 2.99, 1.17], [8.81, 7.35, 5.24], [13.14, 8.51, 1.11], [7.37, 4.25, 4.92], [6.27, 4.61, 8.73], [11.37, 5.12, 2.45], [6.47, 2.16, 2.06], [9.39, 7.66, 10.2], [7.78, 4.12, 11.56], [12.82, 2.72, 10.16], [6.45, 11.78, 5.31]]}}, "density": {"method": "The volume that VASP's r²SCAN+rVV10 gave after the learned potential's quench.", "known_error": "It was about 4% under the measured density in 32 chalcogenide glasses and films.", "g_per_cm3": 5.14}, "thermal_conductivity": {"method": "Calculated by the harmonic theory of Allen and Feldman, in r²SCAN+rVV10 without spin, by our plane-wave PAW DFT code. That relaxed the cell's atoms again at its volume, to 0.003 eV/Å, and found its force constants by perturbation theory, at 420 eV and Γ. They were interpolated to 4×4×4 wavevectors. The long-ranged forces of the Born charges are left out in this cell, where the filled and empty levels at that k-point, which may be a defect's, lie within 0.5 eV, and the levels there are smeared by 0.05 eV. A mode's diffusivity sums its couplings to the others by the heat flux, and we gave that sum's delta function a Gaussian's standard deviation of 0.43 meV, which is four spacings of the lower half of the modes. The modes have Bose–Einstein statistics, and the structure is frozen at every temperature. Anharmonicity, the long free paths of sound waves, any electrons' heat and a film's interfaces are left out.", "known_error": "It usually reads low, and it failed its check on changes. For about 35 chalcogenide glasses and films at room temperature, it gave a median of about 0.75 of the measured value, and 0.6 to 1.15 for eight in ten. Most bulk selenides read about 0.7, as did Ge₂Sb₂Te₅, the best-measured film, while one laboratory's films and two Te-rich glasses mostly read high. It followed the changes among bulk Ge–Ga–Se glasses, but among like tellurides it did worse than assuming none. Other temperatures are unchecked, and many such glasses soften or crystallise below 600 K.", "at_300_k_w_per_m_k": 0.201, "along_x_y_and_z_at_300_k_w_per_m_k": [0.232, 0.183, 0.189], "by_temperature_w_per_m_k": {"100 K": 0.18, "150 K": 0.192, "200 K": 0.197, "250 K": 0.2, "300 K": 0.201, "400 K": 0.203, "500 K": 0.203, "600 K": 0.204}}, "run_times": ["r²SCAN+rVV10 relaxation, perturbation theory and Allen–Feldman sums in our DFT code (99 atoms): 1,139 s on 16 vCPUs (AMD EPYC)."]}